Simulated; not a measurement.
{"formula": "LiLuIn2F6", "space_group": "Fm-3m", "property": "relaxed structure and formation energy", "method": {"name": "r²SCAN", "program": "dft", "known_error": "On oxides and halides in our tests, it missed measured formation enthalpies by 0.07 eV per atom and volumes by 1% on average. Its competing phases and elements may have used any of our builds. Put on one zero, their energies agreed within 0.13 meV per atom in nine of ten, but about one magnetic run in fifty ended in another state."}, "notes": ["A learned potential took the relaxation's first steps, and DFT finished it. No distortion of lower symmetry was looked for, except any that an order of spins or orbitals brings, so the crystal may be unstable against one.", "The hull is built from a list of measured and predicted phases of these elements, in the same method. Most of those were relaxed by a learned potential and then loosely by DFT, which in a few left the potential's cell as it was.", "The formation energy is relative to bcc Li, hcp Lu (ferromagnetic in r²SCAN, unlike the real metal; the moments lower that metal by about 25 meV per Lu atom), tetragonal In and F₂ molecules.", "Our list of phases has no other structure of this formula, so none was compared.", "The gap of a halide in r²SCAN is typically 25 to 35% too narrow, by our tests."], "values": {"formation_energy_eV_per_atom": -3.01, "energy_above_hull_meV_per_atom": 144, "cohesive_energy_eV_per_atom": 4.61, "band_gap_eV": 3.41, "gap_is_direct": true, "least_direct_gap_eV": 3.41, "density_g_per_cm3": 5.78, "volume_Å3_per_atom": 15.09, "magnetic_order": "none", "dimensions_of_bonding": 3, "is_polar": false, "nearest_neighbours_Å": {"Li–F": 2.09, "Lu–F": 2.14, "In–F": 2.99}, "neighbours": {"Li": "6 F at 2.09 Å [LiF₆ octahedron]", "Lu": "6 F at 2.14 Å [LuF₆ octahedron]", "In": "12 F at 2.99 Å [InF₁₂ cuboctahedron]", "F": "1 Li at 2.09 Å, 1 Lu at 2.14 Å and 4 In at 2.99 Å"}, "shortest_distances_of_other_pairs_Å": {"Li–In": 3.66, "Lu–In": 3.66}, "lowest_mixture_of_other_formulas": [{"formula": "LiLuF4", "space_group": "C2/c", "share_of_atoms": 0.6, "formation_energy_eV_per_atom": -4.008, "structure_is_from": "the Materials Project"}, {"formula": "InF2", "space_group": "C2/c", "share_of_atoms": 0.3, "formation_energy_eV_per_atom": -2.498, "structure_is_from": "Alexandria"}, {"formula": "In", "share_of_atoms": 0.1}], "energy_above_that_mixture_meV_per_atom": 144}, "structure": {"cell": {"a": 8.451}, "sites": [["Li", "4a", 0, 0, 0], ["Lu", "4b", 0.5, 0.5, 0.5], ["In", "8c", 0.25, 0.25, 0.25], ["F", "24e", 0.2472, 0, 0]], "relaxed_in": "r²SCAN", "before_relaxation": {"source": "a calculated one from the Open Quantum Materials Database", "space_group": "Fm-3m", "cell": {"a": 8.26}, "sites": [["Li", "4a", 0, 0, 0], ["Lu", "4b", 0.5, 0.5, 0.5], ["In", "8c", 0.25, 0.25, 0.25], ["F", "24e", 0.245, 0, 0]]}}, "notes_on_the_results": {"notes": ["Through its 6 F, Li shares faces with 8 In, and corners with 6 Lu. Through its 6 F, Lu shares faces with 8 In, and corners with 6 Li. Through its 12 F, In shares faces with 4 Li, 4 Lu and 6 In, and corners with 12 In.", "No moments survive from a start with parallel spins.", "The band gap is direct, at X."]}, "run_times": {"relaxation_and_ground_state": ["The learned potential PET-MAD, first guess at the structure, which DFT may not use (10 atoms): 15 s on 4 vCPUs (AMD EPYC).", "r²SCAN single point, 2 runs (10 atoms): 6 s (7×7×7 k-mesh) and 9 s (4×4×4 k-mesh, spin-polarised) on 4 vCPUs (Intel Xeon).", "r²SCAN relaxation (10 atoms, 4×4×4 k-mesh, 5 steps): 8 s on 4 vCPUs (Intel Xeon).", "r²SCAN single point with band energies, 3 runs (10 atoms, 4×4×4 k-mesh): from 5 s (bands at 12 k-points) to 7 s (bands at 33 k-points) on 4 vCPUs (Intel Xeon), summing to 17 s.", "Together these used 3.7 vCPU-minutes."]}}